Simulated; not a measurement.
{"formula": "Hf6ZnGa2", "space_group": "P-62m", "property": "orbital make-up of the electronic states", "method": {"name": "r²SCAN, with Löwdin's projections of the states", "program": "our DFT code", "known_error": "In our tests on 61 crystals, our DFT code and VASP agreed within 0.05 eV on a centre and 1 point on a share nine times in ten, but another choice of orbitals often changes a share by 10 to 60% of itself, and typically moves a centre by 0.1 eV, or by 0.3 for an early metal's d and 0.7 for a metal's p."}, "notes": ["Our DFT code projects the states on free atoms' orbitals, made orthogonal by Löwdin's method, and our own script averages over energy, so counts and shares are approximate.", "A shell's centre is the mean energy of the middle 80% of its filled states, over all its element's atoms, and its marks are the means around their 10% and 90% points. Its count includes its share of the bonds, so a formally empty shell has one too.", "In our tests against measurement (in arXiv:1505.05245 and arXiv:2007.11150), r²SCAN put the d states of Zn and Cd 1.6 to 3.2 eV too high.", "Energies are from the Fermi level, and states are counted down to −17 eV. A shell may have gaps between its marks, so its centre is a mean and needn't be a level. Weight in a distant band can pull a mark far out, and the centre too.", "Densities of states are of both spins, and are converged to about 5%, except beside narrow peaks and in dips. Those at the Fermi level are averaged over about 0.1 eV, so beside a steep edge they take in its tail.", "The rest of the states lies in shells that aren't named, such as most elements' outer s, or in no orbital, as between the atoms. Most metals' empty p shells aren't projected on, so their neighbours' counts and shares take in part of that weight.", "These states are calculated without spin–orbit coupling, which would split Hf 5d."], "structure": {"cell": {"a": 7.692, "c": 3.455}, "sites": [["Hf", "3f", 0.3969, 0, 0], ["Hf", "3g", 0.7323, 0, 0.5], ["Zn", "1a", 0, 0, 0], ["Ga", "2d", "1/3", "2/3", 0.5]], "relaxed_in": "r²SCAN", "starting_structure": "a calculated one from the Alexandria database"}, "values": {"filled_shells": {"Hf 5d": {"electrons_per_atom": 3.1, "centre_eV": -1.54, "lower_mark_eV": -4.8, "upper_mark_eV": -0.3}, "Zn 3d": {"electrons_per_atom": 9.9, "centre_eV": -7.45, "lower_mark_eV": -7.6, "upper_mark_eV": -7.4}, "Ga 4s": {"electrons_per_atom": 1.1, "centre_eV": -6.65, "lower_mark_eV": -8.2, "upper_mark_eV": -3.1}, "Ga 4p": {"electrons_per_atom": 2.5, "centre_eV": -2.38, "lower_mark_eV": -5.0, "upper_mark_eV": -0.7}}, "states_at_the_fermi_level_per_eV_per_atom": 0.77, "mean_states_per_eV_per_atom_in_ranges_from_the_fermi_level": {"−1.5 to 0 eV": 1.0, "−0.3 to 0 eV": 0.95, "0 to 0.3 eV": 0.7, "0 to 1.5 eV": 0.66}, "shares_at_the_fermi_level_percent": {"Hf 5d": 82, "Ga 4p": 7, "the rest": 11}, "states_at_the_fermi_level_per_eV_per_atom_of_its_element": {"Hf 5d": 0.94, "Zn 3d": 0.031, "Ga 4s": 0.017, "Ga 4p": 0.23}}, "ground_state": {"method": "r²SCAN", "program": "our DFT code", "energy_above_hull_meV_per_atom": 56, "magnetic_order": "none"}, "notes_on_the_results": {"notes": ["Within 1.5 eV of the Fermi level the density of states, per eV and atom and averaged over about 0.1 eV, is highest (1.48) at −0.70 eV. It stays above half of that from −0.88 to +0.08 eV. Within 1.5 eV of the Fermi level it is lowest (0.43) at +0.85 eV."]}, "run_times": {"this_property": ["Our DFT code, r²SCAN single point with density of states (9 atoms, 360 k-points, 1,900-point k-mesh for the density of states): 72 s on 16 vCPUs (Intel Xeon)."]}}